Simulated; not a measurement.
{"material": "amorphous In₅₅Zn₃₁Al₁₄ oxide", "family": "amorphous oxide semiconductors", "design": {"base": "In", "second": "Al", "second_percent": 14, "third": "Zn", "third_percent": 31, "fourth": null, "fourth_percent": 0}, "nominal_atomic_percent": {"Al": 5.97, "In": 23.45, "O": 57.36, "Zn": 13.22}, "method": "One cell of this glass, which learned potentials quenched from the melt and DFT then relaxed. One cell's values scatter about the glass's. Springs kept the hot anions from pairing. So fast a quench leaves more disorder than a real glass has, and the composition may really crystallise or unmix. VASP then calculated the cells in r²SCAN+rVV10 at one k-point, without spin. A cell counts as relaxed if no force is over 0.15 eV/Å. A learned potential proposes how the ions follow a strain or a field, and directions in which it slides are pinned. That can leave one cell's modulus a fifth too high. The moduli are Voigt's averages, an upper bound. Neighbours are counted within 1.32 times the cation's usual distance to its three nearest anions, and their means are over the cations. The mean bond length averages each kind of bond's median. The formation energy is from the elements' crystals and molecules, whose runs had their own cutoff and k-meshes, with no correction. The electrons' responses are plain r²SCAN's. ε∞ is from our DFT code, by perturbation theory on a 3×3×3 mesh, with the cells as VASP had relaxed them. The ions' part of κ is VASP's, with Born charges from a finite field at one k-point. The spectrum is VASP's, of independent electrons on a 3×3×3 mesh, with the empty bands raised by HSE06's shift. Tauc's line is fitted where α is 30,000 to 200,000 per cm, and no gap is given where it ends well below the cells' lowest transitions. The index is at 633 nm, from our DFT code's ε∞, with that spectrum's dispersion.", "check_against_measurements": {"summary": "Against measurements on dense films and bulk glasses of oxides and oxynitrides, this method's mean error, and its root-mean-square error in a change, were: density 1% low and 5% (45 cases); Young's modulus 18% low and 21% (29 cases); index 1% high and 3% (34 cases); dielectric constant κ 3% low and 37% (76 cases); Tauc gap 13% low and 23% (31 cases, and 1 with no value). Over amorphous materials of all sorts, they were 1% high and 2% for 50 bond lengths, and 1% high and 13% for 53 coordination numbers. No formation energy or thermal conductivity was compared. Those cases had ε∞ from VASP's finite field at one k-point, so the index and κ with our DFT code's ε∞ haven't been compared with measurements.", "properties": {"density": {"bar": "met", "least_change_taken_as_resolved": "12%"}, "Young's modulus": {"bar": "missed, with an error in a change of 21% (23% among films), against a bar of 11% and 64% for predicting no change", "least_change_taken_as_resolved": "26%"}, "refractive index": {"bar": "missed, with an error in a change of 4.1% among films, against a bar of 3.5% and 19% for predicting no change", "least_change_taken_as_resolved": "7%"}, "dielectric constant κ": {"bar": "missed, with an error in a change of 37% (45% among films), against a bar of 15% and 90% for predicting no change", "least_change_taken_as_resolved": "57%"}, "mean bond length": {"bar": "missed, with an error in a change of 2.7% among films, against a bar of 2% and 22% for predicting no change", "least_change_taken_as_resolved": "4%"}, "mean coordination number": {"bar": "missed, with an error in a change of 13% (15% among films), against a bar of 10% and 69% for predicting no change", "least_change_taken_as_resolved": "17%"}}}, "atoms_in_the_cell": {"Al": 6, "In": 24, "O": 59, "Zn": 14}, "density_g_per_cm3": 6.117, "youngs_modulus_gpa": 104.378, "mean_coordination": 5.045, "mean_bond_length_angstrom": 2.067, "formation_energy_ev_per_atom": -1.912, "static_dielectric_constant": 14.51, "refractive_index": 2.122, "bulk_modulus_gpa": 111.431, "shear_modulus_gpa": 38.834, "electronic_dielectric_constant": 4.239, "hse06_gap_between_levels_at_gamma_ev": 2.181, "failures": [], "structure_from_the_learned_potential": {"cubic_cell_side_angstrom": 10.927, "positions_angstrom": {"Al": [[1.651, 0.518, 3.245], [8.999, 6.937, 7.015], [10.737, 2.685, 4.721], [10.201, 6.727, 4.267], [9.897, 5.849, 9.709], [4.087, 7.24, 8.995]], "In": [[9.926, 3.17, 7.529], [6.478, 2.622, 7.843], [2.662, 4.165, 3.195], [4.168, 10.448, 8.863], [1.54, 1.18, 7.903], [1.791, 1.926, 0.507], [0.774, 8.561, 8.53], [7.165, 10.195, 6.721], [7.612, 1.613, 4.58], [8.123, 6.453, 1.237], [10.704, 4.539, 1.925], [7.772, 9.228, 3.381], [6.677, 3.488, 2.243], [6.475, 5.685, 8.146], [1.862, 4.772, 9.081], [4.557, 1.157, 2.371], [6.772, 0.749, 10.705], [2.644, 6.676, 5.759], [7.198, 8.548, 9.39], [9.807, 0.961, 1.889], [4.577, 9.434, 3.968], [4.712, 4.711, 0.04], [5.245, 6.328, 2.884], [10.472, 9.716, 5.42]], "O": [[5.424, 4.079, 9.078], [5.706, 2.146, 0.906], [3.261, 6.098, 10.095], [1.674, 5.478, 7.072], [8.265, 2.93, 8.717], [2.541, 0.64, 9.809], [1.668, 5.277, 1.644], [5.598, 9.354, 7.872], [2.623, 3.031, 8.066], [6.671, 4.977, 3.824], [6.018, 10.438, 2.727], [1.024, 6.99, 4.377], [0.888, 10.229, 7.01], [9.406, 5.914, 5.643], [0.616, 2.545, 6.289], [6.298, 1.212, 6.267], [5.743, 7.03, 9.685], [0.55, 6.728, 9.666], [8.123, 10.278, 8.594], [0.053, 1.198, 3.857], [2.927, 3.476, 10.642], [9.399, 4.988, 0.262], [9.434, 8.311, 4.311], [5.916, 9.787, 10.588], [9.08, 2.991, 5.453], [8.753, 1.151, 10.908], [4.433, 6.548, 7.389], [8.734, 5.824, 8.377], [1.305, 9.846, 4.127], [9.522, 6.023, 2.794], [6.627, 5.08, 0.882], [7.343, 7.551, 7.215], [10.805, 2.691, 0.92], [0.928, 0.253, 1.579], [6.327, 8.993, 5.058], [10.677, 1.609, 8.813], [1.13, 8.318, 1.221], [8.863, 7.617, 10.549], [3.567, 8.528, 5.607], [3.935, 7.998, 2.554], [0.123, 9.786, 10.067], [3.401, 0.466, 7.026], [3.876, 5.682, 4.421], [3.442, 0.297, 4.154], [5.734, 2.306, 3.839], [2.967, 8.634, 8.993], [5.445, 1.255, 9.104], [10.761, 4.296, 9.109], [2.57, 2.079, 2.505], [3.491, 3.175, 5.099], [9.069, 9.918, 1.874], [8.423, 2.349, 2.782], [0.561, 3.996, 3.855], [6.744, 7.709, 2.226], [3.582, 10.496, 1.306], [8.564, 10.743, 5.184], [10.211, 8.182, 7.1], [4.444, 4.523, 2.101], [6.537, 4.302, 6.496]], "Zn": [[9.53, 2.97, 10.315], [1.767, 6.718, 0.404], [1.749, 8.193, 3.031], [8.024, 4.71, 5.157], [5.167, 4.207, 5.03], [2.476, 10.098, 5.844], [5.078, 9.198, 1.275], [4.328, 1.472, 5.565], [5.395, 7.969, 6.479], [2.188, 3.769, 6.322], [10.172, 8.861, 0.659], [3.964, 2.48, 9.318], [1.926, 9.961, 0.349], [9.687, 0.101, 9.412]]}}, "structure_relaxed_by_dft": {"cubic_cell_side_angstrom": 10.905, "positions_angstrom": {"Al": [[1.643, 0.516, 3.243], [8.988, 6.913, 6.999], [10.7, 2.674, 4.721], [10.185, 6.706, 4.267], [9.874, 5.85, 9.702], [4.082, 7.22, 8.981]], "In": [[9.899, 3.199, 7.522], [6.457, 2.606, 7.821], [2.651, 4.16, 3.194], [4.163, 10.421, 8.84], [1.53, 1.186, 7.883], [1.781, 1.919, 0.502], [0.77, 8.547, 8.517], [7.144, 10.159, 6.696], [7.587, 1.605, 4.561], [8.098, 6.443, 1.233], [10.664, 4.519, 1.933], [7.758, 9.21, 3.379], [6.671, 3.494, 2.235], [6.469, 5.659, 8.134], [1.859, 4.764, 9.062], [4.541, 1.171, 2.363], [6.742, 0.757, 10.695], [2.635, 6.666, 5.764], [7.2, 8.525, 9.36], [9.789, 0.955, 1.881], [4.57, 9.423, 3.954], [4.699, 4.68, 0.042], [5.222, 6.329, 2.886], [10.453, 9.697, 5.402]], "O": [[5.405, 4.058, 9.054], [5.68, 2.171, 0.891], [3.264, 6.085, 10.084], [1.643, 5.471, 7.06], [8.237, 2.929, 8.7], [2.543, 0.644, 9.777], [1.652, 5.268, 1.66], [5.58, 9.32, 7.845], [2.617, 3.033, 8.046], [6.661, 4.993, 3.805], [6.027, 10.449, 2.731], [1.026, 6.978, 4.38], [0.881, 10.214, 7.0], [9.408, 5.876, 5.641], [0.606, 2.537, 6.285], [6.279, 1.197, 6.244], [5.741, 7.014, 9.663], [0.555, 6.717, 9.647], [8.123, 10.244, 8.549], [0.047, 1.185, 3.861], [2.915, 3.469, 10.623], [9.378, 4.982, 0.272], [9.398, 8.279, 4.33], [5.932, 9.758, 10.558], [9.046, 2.974, 5.452], [8.723, 1.14, 10.895], [4.409, 6.518, 7.375], [8.717, 5.8, 8.361], [1.302, 9.82, 4.12], [9.494, 6.019, 2.794], [6.618, 5.066, 0.857], [7.33, 7.524, 7.187], [10.779, 2.681, 0.923], [0.929, 0.246, 1.578], [6.312, 8.954, 5.036], [10.653, 1.628, 8.803], [1.139, 8.302, 1.219], [8.859, 7.589, 10.514], [3.555, 8.513, 5.588], [3.913, 7.989, 2.544], [0.129, 9.776, 10.046], [3.397, 0.47, 7.014], [3.873, 5.684, 4.424], [3.431, 0.297, 4.138], [5.725, 2.32, 3.821], [2.959, 8.613, 8.978], [5.44, 1.24, 9.08], [10.738, 4.295, 9.108], [2.556, 2.079, 2.502], [3.476, 3.166, 5.076], [9.068, 9.884, 1.89], [8.42, 2.363, 2.775], [0.55, 3.985, 3.856], [6.712, 7.709, 2.204], [3.612, 10.491, 1.268], [8.539, 10.712, 5.156], [10.205, 8.152, 7.084], [4.434, 4.524, 2.101], [6.521, 4.288, 6.477]], "Zn": [[9.501, 2.962, 10.296], [1.77, 6.698, 0.408], [1.766, 8.17, 3.028], [8.007, 4.705, 5.129], [5.153, 4.211, 5.028], [2.471, 10.087, 5.83], [5.099, 9.163, 1.266], [4.321, 1.47, 5.555], [5.378, 7.929, 6.45], [2.179, 3.767, 6.299], [10.162, 8.842, 0.66], [3.945, 2.449, 9.304], [1.937, 9.938, 0.344], [9.666, 0.113, 9.387]]}}, "run_times": ["r²SCAN response to a field in our DFT code, 4 runs (101 to 103 atoms): 27 to 34 s each on one H100."]}